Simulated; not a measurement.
{"material": "amorphous Sc₂Zr₂O₇ on monolayer WSe₂", "family": "amorphous insulators on monolayer channels", "design": {"channel": "WSe2", "host": "Sc", "guest": "Zr", "share": 0.5, "nitrogen": 0}, "what": "one periodic stack of amorphous Sc₂Zr₂O₇ and monolayer WSe₂, with two interfaces", "formula": "Sc22W12Zr22H8O81Se24", "method": "A stack is periodic, with one perfect trigonal prismatic sheet of 12 formula units between the two faces of a film of the insulator. The film was melted and quenched alone by the learned potential PET-MAD, with every mass set to 25 u, and four hydrogens on each face, which extra anions balance (two H₂O in an oxide). Restraints kept it within 21 Å, the anions apart, and each hydrogen on an anion near its face. That potential, with D3's dispersion, laid the sheet on the film and set the stack's height. Then r²SCAN+rVV10 relaxed its atoms for up to about eight steps at Γ, and r²SCAN at one other k-point lined up the sheet and the film's middle by the potentials at their atoms. The insulator's edges are medians over 6 cells of the glass alone, which PET-MAD quenched and r²SCAN relaxed. They are from PBE0 with 1/ε∞ of exact exchange, in one snapshot of PET-MAD's zero-point and 300 K vibrations. The sheet is cut from the 2H crystal, as r²SCAN+rVV10 relaxes that. Its edges are the free sheet's in HSE06, each moved as spin–orbit coupling moves r²SCAN's. The code is our DFT code, but for the crystal, the spin–orbit shifts and the glass's ε∞, which are VASP's.", "check_against_measurements": {"summary": "This method failed its check, against 20 barriers for holes by photoemission on MoS₂ and WS₂ of one or more layers. A change of insulator was 1.31 eV off (root mean square), where 0.5 was allowed and predicting no change gives 1.28. The values were 1.0 eV off, and the worst, one each of TiO₂ and ZnO, 2.5 eV. Three changes of channel on silica were 0.95 eV off, against 0.57. Six conduction edges by internal photoemission were from 0.4 eV too low to 1.4 eV too high. These figures are from before hydrogen was tethered to the anions in the melt. The channel's gap, which the barrier for electrons subtracts, is unchecked, as are the density, the permittivity and the bonds.", "properties": {}}, "caveats": ["The barriers rest on the dipoles of the film's faces, which the potential and the assumed amount of hydrogen set, and the standard errors leave that out. The potential feels no long-range field, and nothing keeps a film unpolarised. So a stack's barriers are for the film's middle, between faces whose own can differ by 2 eV. An insulator that is grown on a sheet may meet it quite differently, and its screening of the sheet's gap isn't included.", "A stack has a gap if r²SCAN gives it over 0.3 eV at its one k-point. The others are averaged in, and the mean is unsound if they are the majority.", "By our own rule, a cell is partly crystallised if its cations' strongest Bragg peak is over half a perfect crystal's. Glassy ones have 0.15 to 0.4 of it, and some lie between.", "The hybrid's gaps of these glasses can miss those of real films by about 2 eV either way. Silica's is 9.9 eV against a measured 8.9 (Afanas'ev and Stesmans, 2000).", "The quick quench leaves defects in some films, such as molecules of water, or silicon with under four anions."], "this_stack": {"electron_barrier_ev": 1.873, "hole_barrier_ev": 2.161, "r2scan_gap_at_one_k_point_ev": 2.273}, "mean_of_all_stacks": {"electron_barrier_ev": 1.65, "hole_barrier_ev": 2.384, "percent_with_a_gap": 100.0}, "partly_crystallised": false, "strongest_bragg_peak_of_the_cations": 0.364, "closest_pair_across_without_hydrogen": {"atoms": "Se–O", "angstrom": 3.01}, "hydrogens_on_no_anion": 0, "oxygens_with_two_or_more_hydrogens": 1, "quench_ps": 14.1, "structure_from_learned_potential": {"lattice_angstrom": [[11.424, 0.0, 0.0], [-5.712, 9.894, 0.0], [0.0, 0.0, 24.044]], "sites_fractional": [["W", 0.1745, 0.6744, 0.0711], ["Se", 0.8416, 0.342, 0.0019], ["Se", 0.8421, 0.3417, 0.1404], ["W", 0.3431, 0.0082, 0.0714], ["Se", 0.008, 0.6739, 0.0018], ["Se", 0.0082, 0.6742, 0.1409], ["W", 0.1758, 0.1772, 0.0708], ["Se", 0.8423, 0.8413, 0.0015], ["Se", 0.8415, 0.8412, 0.1398], ["W", 0.342, 0.5096, 0.0698], ["Se", 0.0095, 0.1757, 0.0013], ["Se", 0.0094, 0.1759, 0.1398], ["W", 0.5078, 0.8411, 0.0702], ["Se", 0.1746, 0.5086, 0.0012], ["Se", 0.1759, 0.5082, 0.1399], ["W", 0.5093, 0.3429, 0.0707], ["Se", 0.1761, 0.008, 0.0036], ["Se", 0.1737, 0.0079, 0.139], ["W", 0.6753, 0.6746, 0.0707], ["Se", 0.3426, 0.3421, 0.001], ["Se", 0.3428, 0.3446, 0.1389], ["W", 0.8438, 0.0088, 0.0705], ["Se", 0.5096, 0.6757, 0.0008], ["Se", 0.5083, 0.6748, 0.1391], ["W", 0.675, 0.1766, 0.071], ["Se", 0.341, 0.8413, 0.0017], ["Se", 0.3416, 0.841, 0.1401], ["W", 0.8416, 0.5082, 0.0713], ["Se", 0.5082, 0.1749, 0.0019], ["Se", 0.5079, 0.1762, 0.1406], ["W", 0.0068, 0.8391, 0.071], ["Se", 0.6758, 0.5084, 0.0016], ["Se", 0.6749, 0.5088, 0.1403], ["W", 0.0088, 0.3423, 0.0709], ["Se", 0.676, 0.0093, 0.0019], ["Se", 0.6768, 0.0093, 0.1383], ["Sc", 0.4382, 0.196, 0.591], ["Zr", 0.5041, 0.8078, 0.6311], ["O", 0.3635, 0.4159, 0.7307], ["Zr", 0.3663, 0.0129, 0.7151], ["O", 0.0105, 0.1263, 0.5526], ["O", 0.8535, 0.5414, 0.4337], ["Sc", 0.1638, 0.1729, 0.3899], ["Sc", 0.3796, 0.4312, 0.644], ["O", 0.5471, 0.8835, 0.253], ["O", 0.0308, 0.7403, 0.6407], ["Zr", 0.67, 0.4464, 0.4848], ["O", 0.8075, 0.1623, 0.5797], ["Sc", 0.8399, 0.012, 0.7154], ["O", 0.9717, 0.8051, 0.446], ["O", 0.6682, 0.5434, 0.3606], ["O", 0.2986, 0.2605, 0.5785], ["Zr", 0.8658, 0.6955, 0.3711], ["O", 0.0575, 0.1857, 0.3225], ["O", 0.7312, 0.8332, 0.7589], ["O", 0.4636, 0.6579, 0.6886], ["O", 0.1483, 0.4862, 0.726], ["O", 0.8027, 0.8347, 0.375], ["Zr", 0.5653, 0.6554, 0.7594], ["O", 0.0398, 0.9035, 0.5665], ["O", 0.2849, 0.9828, 0.2631], ["O", 0.6882, 0.97, 0.6579], ["O", 0.2317, 0.2632, 0.8132], ["O", 0.9056, 0.5162, 0.7341], ["Zr", 0.159, 0.3159, 0.7408], ["O", 0.0234, 0.4482, 0.485], ["O", 0.0285, 0.4378, 0.3825], ["O", 0.3217, 0.0102, 0.5407], ["O", 0.9103, 0.8051, 0.2875], ["O", 0.225, 0.1325, 0.4658], ["O", 0.216, 0.1792, 0.2425], ["O", 0.9731, 0.8478, 0.7742], ["Sc", 0.8894, 0.1856, 0.3039], ["O", 0.521, 0.3823, 0.6383], ["O", 0.4136, 0.6138, 0.583], ["O", 0.1884, 0.7868, 0.7356], ["Zr", 0.2345, 0.8827, 0.3442], ["O", 0.0353, 0.3781, 0.2703], ["O", 0.5266, 0.0332, 0.4509], ["O", 0.593, 0.9021, 0.5552], ["O", 0.0535, 0.4376, 0.6022], ["Zr", 0.1211, 0.0507, 0.8078], ["O", 0.3461, 0.5329, 0.2708], ["O", 0.5426, 0.3796, 0.2712], ["Zr", 0.0488, 0.5442, 0.3124], ["Sc", 0.6866, 0.1606, 0.6586], ["O", 0.7429, 0.3262, 0.5079], ["Zr", 0.5859, 0.1046, 0.3665], ["Zr", 0.8496, 0.3479, 0.4292], ["O", 0.8724, 0.538, 0.3032], ["O", 0.4297, 0.9004, 0.347], ["O", 0.7918, 0.6409, 0.6764], ["O", 0.5441, 0.1789, 0.7081], ["O", 0.9276, 0.9791, 0.6481], ["Sc", 0.1927, 0.4917, 0.4338], ["Sc", 0.3638, 0.0684, 0.4609], ["O", 0.5024, 0.2942, 0.8661], ["Sc", 0.6806, 0.4348, 0.6915], ["O", 0.6458, 0.3045, 0.4053], ["Zr", 0.9859, 0.2962, 0.5405], ["Sc", 0.2954, 0.6922, 0.7274], ["Sc", 0.1223, 0.1043, 0.6156], ["O", 0.8608, 0.0173, 0.2603], ["O", 0.6516, 0.6755, 0.2564], ["Zr", 0.2256, 0.591, 0.5586], ["Zr", 0.4439, 0.3759, 0.8092], ["O", 0.0557, 0.0016, 0.8835], ["O", 0.1266, 0.7032, 0.5344], ["Zr", 0.336, 0.3391, 0.4985], ["O", 0.7777, 0.3586, 0.6489], ["O", 0.5236, 0.5148, 0.4912], ["O", 0.8174, 0.1674, 0.4653], ["O", 0.4862, 0.5527, 0.8339], ["Sc", 0.9565, 0.4058, 0.6815], ["O", 0.1442, 0.0068, 0.341], ["Zr", 0.8517, 0.7243, 0.6011], ["Sc", 0.2005, 0.3388, 0.2733], ["O", 0.8094, 0.8966, 0.5058], ["Sc", 0.7785, 0.9701, 0.4285], ["Sc", 0.0156, 0.9775, 0.4884], ["O", 0.4409, 0.8872, 0.6988], ["O", 0.3338, 0.3226, 0.3302], ["O", 0.4136, 0.7085, 0.7917], ["O", 0.8765, 0.2127, 0.7038], ["O", 0.2978, 0.752, 0.6158], ["O", 0.3869, 0.1026, 0.3706], ["O", 0.5579, 0.1176, 0.5946], ["O", 0.2009, 0.4023, 0.5264], ["Sc", 0.0462, 0.0236, 0.2752], ["Sc", 0.0613, 0.6997, 0.4563], ["O", 0.1727, 0.2704, 0.6629], ["Zr", 0.1946, 0.8575, 0.588], ["O", 0.205, 0.7192, 0.2823], ["O", 0.2558, 0.3616, 0.4255], ["O", 0.6958, 0.7656, 0.5969], ["Sc", 0.3751, 0.7099, 0.3053], ["Sc", 0.414, 0.8097, 0.4283], ["O", 0.2755, 0.6409, 0.3762], ["O", 0.0577, 0.7095, 0.3668], ["O", 0.2864, 0.0568, 0.78], ["Sc", 0.6907, 0.3853, 0.3223], ["O", 0.5847, 0.8163, 0.4489], ["O", 0.9847, 0.076, 0.4272], ["Zr", 0.7203, 0.8451, 0.3026], ["O", 0.5639, 0.1756, 0.2929], ["O", 0.314, 0.6568, 0.4836], ["O", 0.2541, 0.8668, 0.4324], ["O", 0.7932, 0.2683, 0.346], ["O", 0.0181, 0.1103, 0.7584], ["Sc", 0.5828, 0.72, 0.5174], ["Zr", 0.3825, 0.191, 0.2917], ["O", 0.716, 0.0163, 0.351], ["O", 0.7769, 0.5862, 0.5436], ["O", 0.483, 0.2681, 0.5058], ["Zr", 0.5155, 0.5331, 0.3068], ["Zr", 0.805, 0.9795, 0.5829], ["O", 0.6091, 0.4945, 0.758], ["Sc", 0.6471, 0.1176, 0.5229], ["Zr", 0.9857, 0.7069, 0.7214], ["O", 0.2702, 0.0367, 0.6473], ["O", 0.5358, 0.7112, 0.3402], ["H", 0.548, 0.9656, 0.2649], ["H", 0.5708, 0.8971, 0.2134], ["H", 0.3083, 0.9388, 0.2345], ["H", 0.8757, 0.7382, 0.2583], ["H", 0.8797, 0.8349, 0.7746], ["H", 0.3935, 0.6592, 0.8264], ["H", 0.0898, 0.9908, 0.9185], ["H", 0.5245, 0.2376, 0.8875]]}, "structure_after_r2scan": {"lattice_angstrom": [[11.424, 0.0, 0.0], [-5.712, 9.894, 0.0], [0.0, 0.0, 24.044]], "sites_fractional": [["W", 0.1869, 0.6909, 0.0691], ["Se", 0.854, 0.3579, 0.9997], ["Se", 0.8545, 0.3584, 0.139], ["W", 0.3557, 0.0245, 0.0695], ["Se", 0.0205, 0.6903, 0.9993], ["Se", 0.0204, 0.6909, 0.1389], ["W", 0.1882, 0.1928, 0.069], ["Se", 0.8533, 0.8571, 0.9994], ["Se", 0.8545, 0.8573, 0.1386], ["W", 0.3546, 0.5252, 0.0686], ["Se", 0.0216, 0.1917, 0.9993], ["Se", 0.0221, 0.192, 0.1387], ["W", 0.521, 0.8572, 0.0688], ["Se", 0.187, 0.5244, 0.9995], ["Se", 0.1876, 0.5244, 0.1385], ["W", 0.5211, 0.3584, 0.0692], ["Se", 0.1901, 0.0254, 0.0009], ["Se", 0.1861, 0.0235, 0.1376], ["W", 0.6874, 0.6908, 0.0691], ["Se", 0.3549, 0.3585, 0.9991], ["Se", 0.3546, 0.3595, 0.1384], ["W", 0.8563, 0.0248, 0.0689], ["Se", 0.5214, 0.6914, 0.9991], ["Se", 0.5206, 0.6902, 0.1384], ["W", 0.6875, 0.1926, 0.0693], ["Se", 0.3544, 0.8576, 0.9997], ["Se", 0.3539, 0.8568, 0.1385], ["W", 0.854, 0.5244, 0.0692], ["Se", 0.5212, 0.1915, 0.9999], ["Se", 0.5207, 0.192, 0.1393], ["W", 0.0198, 0.8563, 0.0687], ["Se", 0.6873, 0.5243, 0.9995], ["Se", 0.6876, 0.5247, 0.139], ["W", 0.0205, 0.3575, 0.0692], ["Se", 0.6885, 0.0254, 0.9999], ["Se", 0.6899, 0.0262, 0.1374], ["Sc", 0.4337, 0.1909, 0.5917], ["Zr", 0.5034, 0.8033, 0.6299], ["O", 0.3535, 0.4072, 0.7311], ["Zr", 0.3632, 0.0105, 0.7167], ["O", 0.0053, 0.1212, 0.5534], ["O", 0.8516, 0.5384, 0.4352], ["Sc", 0.1612, 0.1665, 0.3913], ["Sc", 0.3727, 0.4238, 0.6456], ["O", 0.5503, 0.8824, 0.2527], ["O", 0.0256, 0.7386, 0.6419], ["Zr", 0.6683, 0.4435, 0.4867], ["O", 0.8047, 0.1613, 0.5817], ["Sc", 0.8354, 0.0036, 0.7156], ["O", 0.9731, 0.801, 0.4466], ["O", 0.6685, 0.5406, 0.3604], ["O", 0.2932, 0.2545, 0.579], ["Zr", 0.8654, 0.6913, 0.3724], ["O", 0.0575, 0.182, 0.3243], ["O", 0.7248, 0.8275, 0.7593], ["O", 0.4581, 0.6496, 0.6864], ["O", 0.143, 0.4821, 0.7234], ["O", 0.8004, 0.8298, 0.3766], ["Zr", 0.5572, 0.6513, 0.7594], ["O", 0.0424, 0.9026, 0.5675], ["O", 0.2849, 0.9816, 0.2631], ["O", 0.686, 0.9674, 0.6588], ["O", 0.2206, 0.2605, 0.8144], ["O", 0.9025, 0.5138, 0.7344], ["Zr", 0.1479, 0.3092, 0.7407], ["O", 0.0211, 0.4482, 0.4857], ["O", 0.0224, 0.4267, 0.3831], ["O", 0.3217, 0.0025, 0.5419], ["O", 0.9102, 0.803, 0.2891], ["O", 0.2215, 0.1249, 0.4673], ["O", 0.2144, 0.1772, 0.2432], ["O", 0.9694, 0.8436, 0.7771], ["Sc", 0.8896, 0.1833, 0.3066], ["O", 0.5145, 0.3757, 0.6397], ["O", 0.4129, 0.6155, 0.5789], ["O", 0.1845, 0.7849, 0.7346], ["Zr", 0.2336, 0.8792, 0.3444], ["O", 0.0359, 0.3742, 0.2722], ["O", 0.5264, 0.0285, 0.4514], ["O", 0.5926, 0.9039, 0.5551], ["O", 0.0484, 0.4327, 0.6016], ["Zr", 0.1168, 0.0491, 0.8099], ["O", 0.3481, 0.5297, 0.2691], ["O", 0.5415, 0.376, 0.2712], ["Zr", 0.0516, 0.542, 0.3141], ["Sc", 0.6827, 0.1558, 0.6608], ["O", 0.7401, 0.3233, 0.5094], ["Zr", 0.5834, 0.1002, 0.3672], ["Zr", 0.8456, 0.3447, 0.4303], ["O", 0.8736, 0.533, 0.3047], ["O", 0.4282, 0.8949, 0.3472], ["O", 0.7868, 0.6379, 0.6773], ["O", 0.5419, 0.1758, 0.7106], ["O", 0.921, 0.9664, 0.6475], ["Sc", 0.1876, 0.484, 0.4329], ["Sc", 0.3618, 0.0618, 0.462], ["O", 0.4948, 0.2888, 0.8649], ["Sc", 0.6756, 0.431, 0.6927], ["O", 0.6434, 0.3016, 0.4063], ["Zr", 0.9807, 0.2905, 0.5399], ["Sc", 0.2872, 0.6881, 0.7212], ["Sc", 0.1179, 0.0984, 0.6161], ["O", 0.8604, 0.0163, 0.262], ["O", 0.6521, 0.6753, 0.2567], ["Zr", 0.2188, 0.5848, 0.5576], ["Zr", 0.4336, 0.3727, 0.8094], ["O", 0.0466, 0.0001, 0.8855], ["O", 0.1235, 0.7005, 0.5363], ["Zr", 0.3321, 0.333, 0.4991], ["O", 0.772, 0.3538, 0.6503], ["O", 0.519, 0.5082, 0.4916], ["O", 0.8194, 0.1667, 0.4682], ["O", 0.4773, 0.5498, 0.8337], ["Sc", 0.953, 0.4029, 0.6804], ["O", 0.1443, 0.0038, 0.3413], ["Zr", 0.8485, 0.7272, 0.6033], ["Sc", 0.2008, 0.3358, 0.2749], ["O", 0.8065, 0.888, 0.5081], ["Sc", 0.7747, 0.9635, 0.43], ["Sc", 0.0135, 0.9707, 0.4895], ["O", 0.4383, 0.8871, 0.696], ["O", 0.3341, 0.3205, 0.3309], ["O", 0.4056, 0.7063, 0.7873], ["O", 0.8779, 0.2103, 0.7046], ["O", 0.2878, 0.7368, 0.6195], ["O", 0.3856, 0.0984, 0.3719], ["O", 0.5565, 0.1167, 0.5963], ["O", 0.1967, 0.3975, 0.5258], ["Sc", 0.0449, 0.0214, 0.2763], ["Sc", 0.0626, 0.694, 0.4573], ["O", 0.1664, 0.2637, 0.6632], ["Zr", 0.1924, 0.8522, 0.5904], ["O", 0.2047, 0.7188, 0.2823], ["O", 0.2529, 0.3543, 0.4262], ["O", 0.6866, 0.7629, 0.5994], ["Sc", 0.3742, 0.7065, 0.303], ["Sc", 0.4118, 0.802, 0.4272], ["O", 0.2682, 0.6292, 0.3728], ["O", 0.0578, 0.7047, 0.3679], ["O", 0.2808, 0.0553, 0.7811], ["Sc", 0.6904, 0.3818, 0.3225], ["O", 0.5805, 0.807, 0.4507], ["O", 0.9808, 0.0687, 0.4284], ["Zr", 0.7191, 0.8422, 0.3042], ["O", 0.5612, 0.1709, 0.2934], ["O", 0.2991, 0.6525, 0.4811], ["O", 0.2536, 0.8617, 0.4323], ["O", 0.7878, 0.2619, 0.3475], ["O", 0.0141, 0.102, 0.7572], ["Sc", 0.5845, 0.7118, 0.5189], ["Zr", 0.3815, 0.1874, 0.293], ["O", 0.715, 0.0117, 0.3536], ["O", 0.7707, 0.5899, 0.5445], ["O", 0.4798, 0.2629, 0.5071], ["Zr", 0.516, 0.5303, 0.306], ["Zr", 0.8006, 0.9781, 0.5833], ["O", 0.5989, 0.4899, 0.7577], ["Sc", 0.6433, 0.1132, 0.5246], ["Zr", 0.9801, 0.7038, 0.7228], ["O", 0.2697, 0.0349, 0.6482], ["O", 0.5333, 0.708, 0.3406], ["H", 0.5507, 0.9655, 0.2628], ["H", 0.5737, 0.8915, 0.2133], ["H", 0.3108, 0.9366, 0.2359], ["H", 0.8743, 0.7362, 0.2596], ["H", 0.8763, 0.8296, 0.7787], ["H", 0.3797, 0.6631, 0.8232], ["H", 0.0685, 0.9638, 0.9172], ["H", 0.5143, 0.2216, 0.8781]]}, "definitions": "The barrier for holes is the channel's valence edge less the insulator's, and that for electrons is the insulator's conduction edge less the channel's. By our own rule, the glass's valence edge passes over one filled level for every 20 anions, which in oxides usually puts it 0.2 to 0.7 eV under the highest, and with nitrogen can put it further. Its conduction edge passes over up to as many empty levels that are spread over fewer than ten atoms.", "run_times": ["r²SCAN and HSE06 on the channel in our DFT code, 2 runs (3 to 12 atoms): 24 to 45 s each on 16 vCPUs (AMD EPYC, Intel Xeon).", "melt, quench and vibrations of the glass with PET-MAD, 6 runs (99 atoms): 992 to 1,340 s each on 4 vCPUs (Intel Xeon).", "r²SCAN relaxation of the glass in our DFT code, 6 runs (99 atoms): 78 to 622 s each on 16 vCPUs (AMD EPYC, Intel Xeon).", "levels of the glass in our DFT code, once with HSE06 and twice with dielectric-dependent PBE0, 6 runs (99 atoms): 232 to 508 s each on 16 vCPUs (AMD EPYC, Intel Xeon).", "melt and quench of the film with PET-MAD, 16 runs (133 atoms): 1,274 to 2,651 s each on 4 vCPUs (AMD EPYC, Intel Xeon).", "relaxation of the sheet on the film with PET-MAD and D3, 16 runs (169 atoms): 392 to 756 s each on 4 vCPUs (AMD EPYC, Intel Xeon).", "r²SCAN+rVV10 relaxation of the stack in our DFT code, 16 runs (169 atoms): 79 to 287 s each on 16 vCPUs (AMD EPYC, Intel Xeon)."]}